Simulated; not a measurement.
{"formula": "SrTaNbIr2", "space_group": "I-4m2", "property": "electric field gradients and quadrupole couplings", "method": {"name": "r²SCAN", "program": "dft", "known_error": "These runs use's own PAW data, which differ from the ground state's."}, "notes": ["The gradients are for atoms at rest. Vzz is the tensor's principal value of largest size. A coupling is the size of eQVzz/h, for the isotope's tabulated quadrupole moment Q (Stone, IAEA, INDC(NDS)-0833, 2021).", "Spin–orbit coupling is left out, which can move the gradients at and beside Ta and Ir. In our tests it moved some heavy elements' by next to nothing, and Bi's in Bi₂Se₃ by over half."], "caution": "Some of these results are doubtful; see the notes after them.", "values": {"sites": {"Sr": {"Vzz_1e21_V_per_m2": 3.43, "asymmetry": 0.0, "isotope": "87Sr", "quadrupole_coupling_size_MHz": 25.3, "highest_NQR_line_MHz": 4.21}, "Ta": {"Vzz_1e21_V_per_m2": 28.7, "asymmetry": 0.0, "isotope": "181Ta", "quadrupole_coupling_size_MHz": 2199, "highest_NQR_line_MHz": 471}, "Nb": {"Vzz_1e21_V_per_m2": 10.6, "asymmetry": 0.0, "isotope": "93Nb", "quadrupole_coupling_size_MHz": 82.0, "highest_NQR_line_MHz": 13.7}, "Ir": {"Vzz_1e21_V_per_m2": -27.7, "asymmetry": 0.04, "Vzz_axis": "along c (towards a neighbouring Ir)", "isotope": "191Ir", "quadrupole_coupling_size_MHz": 547, "highest_NQR_line_MHz": 274}}}, "structure": {"cell": {"a": 4.482, "c": 10.599}, "sites": [["Sr", "2a", 0, 0, 0], ["Ta", "2c", 0, 0.5, 0.25], ["Nb", "2d", 0, 0.5, 0.75], ["Ir", "4e", 0, 0, 0.3719]], "relaxed_in": "r²SCAN", "starting_structure": "a calculated one from the Alexandria database"}, "ground_state": {"method": "r²SCAN", "program": "dft", "energy_above_hull_meV_per_atom": 0, "magnetic_order": "none"}, "notes_on_the_results": {"notes": ["By Löwdin's projections in the DFT code, Ir's d orbitals hold 7.88 electrons, and dxy + dx²−y² − (dxz + dyz)/2 − dz² is −0.04, with z along the axis of Vzz. These counts move charge from anions to cations, so they compare only between sites with like neighbours, and to about 0.03 electron. A positive imbalance makes Vzz more positive, but uneven p orbitals, which aren't counted, often outweigh it.", "The gradient at Ir is less sure than the known error says.", "At Sr, Ta and Nb, a coarser mesh of k-points may change the gradient by up to a quarter, or by 0.04 × 10²¹ V/m² where it is small."]}, "run_times": {"this_property": ["r²SCAN single point with electric field gradients (5 atoms, 3,888 k-points): 2.4 min on 4 vCPUs (Intel Xeon).", "r²SCAN single point with electric field gradients on a coarser k-mesh as a check (5 atoms, 1,728 k-points): 34 s on 4 vCPUs (Intel Xeon).", "r²SCAN single point (5 atoms, 864 k-points): 25 s on 4 vCPUs (AMD EPYC).", "Together these used 13 vCPU-minutes."]}}